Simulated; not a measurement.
{"material": "Al₀.₁₈₇₅Ga₀.₈₁₂₅As₀.₈₁₂₅P₀.₁₈₇₅/ZnSe on Ge(110)", "family": "junctions between semiconductors of different families", "design": {"substrate": "Ge", "face": "110", "first": "Al0.1875Ga0.8125As0.8125P0.1875", "second": "ZnSe"}, "junction": "Al₀.₁₈₇₅Ga₀.₈₁₂₅As₀.₈₁₂₅P₀.₁₈₇₅/ZnSe on Ge(110)", "substrate": "Ge", "face": "110", "method": "VASP. Each layer is strained to the substrate's lattice and relaxed in r²SCAN+rVV10. Its band edges are HSE06's, plus the shift that spin–orbit coupling gives the valence edge in r²SCAN. A superlattice of the two, relaxed in r²SCAN, lines them up. An alloy's conduction edge is the centre of its lowest unfolded valley. Its valence edge comes from the centre of its cell's three top levels, split again by the standard three-band formula, with its parents' calculated splitting under this strain and the cell's own strength of spin–orbit coupling.", "check_against_measurements": {"summary": "Against 14 measured junctions between families, the barrier for holes missed by 0.38 eV on average and by up to 0.75. Ten have germanium or its tin alloy as one side, six of them from one laboratory, and all ten steps came out too large in size. Only two join a III–V to a II–VI, and both came out about 0.2 eV too small. The other two, with silicon and copper chloride, came out 0.6 eV too small, and silicon-rich layers were left out of these rules after that was seen. Ten were measured on (001), where the offset depends on the interface's make-up, and all were calculated on (110). Barriers for electrons missed by 0.34 on average, their changes were no better than predicting none, and the gaps weren't scored.", "properties": {"barrier for holes": {"bar": "missed, with values 0.38 eV off on average against a bar of 0.34, though its error in a change is 0.17 where predicting no change has 0.49", "least_change_taken_as_resolved": "0.65 eV"}}, "failed": {"barrier for electrons": "an error in a change of 0.34 eV, against a bar of 0.17 and 0.33 for predicting no change"}}, "limits": "The atoms are at rest and the interfaces abrupt. Each layer is taken as coherent and uniform, whether or not it could be grown so. This method's gaps are mostly too small, by up to about 0.3 eV in cubic III–V compounds, 0.5 in cubic II–VI ones and 0.9 in ZnO, so it can close a narrow gap that is really open. Real interfaces between families mix and dope each other, which is left out. Against the centre of the top levels in cells of 256 atoms, in r²SCAN without spin–orbit coupling, an alloy's valence edge was mostly within 0.04 eV, but up to 0.12 too low in alloys of very unlike anions, whose highest, partly localised level lay up to 0.18 above it. The small cell also mixes the valleys, so the conduction edge can lie 0.3 eV above the cell's lowest level, and is then uncertain by about 0.1.", "definition": "A barrier is the step in energy that a carrier meets in passing from the first layer into the second, as the mean of the superlattice's two interfaces. For electrons it is the second layer's conduction edge less the first's, and for holes the first layer's valence edge less the second's.", "barriers_eV": {"HSE06": {"electrons": -0.167, "holes": 0.873}, "HSE06 with spin–orbit coupling": {"electrons": -0.167, "holes": 0.824}}, "alignment_as_calculated": "of type II, with electrons in the second layer and holes in the first, whose edges lie 1.49 eV apart, though its smaller barrier is near enough to zero for the method's error to change the type", "first_layer": {"material": "Al0.1875Ga0.8125As0.8125P0.1875", "cell": "one special quasirandom structure of 32 atoms", "unstrained_a_by_Vegards_law_A": 5.614, "mean_strain_in_plane_percent": 0.64, "strain_along_growth_axis_percent": -0.33, "mean_tensile_stress_in_plane_GPa": 1.1, "mean_bond_lengths_A": {"Al–As": 2.449, "Al–P": 2.384, "Ga–As": 2.452, "Ga–P": 2.387}, "band_gap_eV": {"HSE06": 1.736, "HSE06 with spin–orbit coupling": 1.662}, "HSE06_valleys_above_conduction_edge_eV": {"Γ": [0.0], "L": [0.15, 0.18, 0.26, 0.26], "X": [0.3, 0.29, 0.29], "Δ": [0.29, 0.29, 0.3]}, "splitting_of_top_two_valence_bands_from_its_parents_under_this_strain_eV": 0.05, "small_cells_own_highest_level_above_the_valence_edge_eV": 0.004, "structure_before_relaxing": {"cell_A": [[7.99, 0.0, 0.0], [0.0, 11.3, 0.0], [0.0, 0.0, 7.909]], "symbols": ["Al", "As", "Ga", "P", "Ga", "P", "Ga", "As", "Ga", "As", "Ga", "As", "Ga", "P", "Ga", "As", "Al", "As", "Ga", "As", "Ga", "As", "Ga", "As", "Al", "As", "Ga", "As", "Ga", "As", "Ga", "As"], "positions_A": [[0.0, 0.0, 0.989], [0.0, 1.412, 2.966], [1.998, 2.825, 2.966], [1.998, 4.238, 0.989], [0.0, 0.0, 4.943], [0.0, 1.412, 6.92], [1.998, 2.825, 6.92], [1.998, 4.238, 4.943], [0.0, 5.65, 0.989], [0.0, 7.062, 2.966], [1.998, 8.475, 2.966], [1.998, 9.888, 0.989], [0.0, 5.65, 4.943], [0.0, 7.062, 6.92], [1.998, 8.475, 6.92], [1.998, 9.888, 4.943], [3.995, 0.0, 0.989], [3.995, 1.412, 2.966], [5.993, 2.825, 2.966], [5.993, 4.238, 0.989], [3.995, 0.0, 4.943], [3.995, 1.412, 6.92], [5.993, 2.825, 6.92], [5.993, 4.238, 4.943], [3.995, 5.65, 0.989], [3.995, 7.062, 2.966], [5.993, 8.475, 2.966], [5.993, 9.888, 0.989], [3.995, 5.65, 4.943], [3.995, 7.062, 6.92], [5.993, 8.475, 6.92], [5.993, 9.888, 4.943]]}, "structure_after_relaxing": {"cell_A": [[7.99, 0.0, 0.0], [0.0, 11.3, 0.0], [0.0, 0.0, 7.913]], "symbols": ["Al", "As", "Ga", "P", "Ga", "P", "Ga", "As", "Ga", "As", "Ga", "As", "Ga", "P", "Ga", "As", "Al", "As", "Ga", "As", "Ga", "As", "Ga", "As", "Al", "As", "Ga", "As", "Ga", "As", "Ga", "As"], "positions_A": [[0.0, 0.031, 0.942], [0.007, 1.423, 2.959], [1.985, 2.869, 2.928], [1.98, 4.237, 0.973], [0.007, 0.045, 4.989], [0.008, 1.427, 6.93], [1.952, 2.824, 6.962], [1.983, 4.243, 4.96], [0.043, 5.643, 0.945], [0.008, 7.052, 2.96], [1.989, 8.482, 2.97], [1.982, 9.892, 0.973], [0.003, 5.684, 4.989], [0.009, 7.051, 6.931], [1.953, 8.433, 6.922], [1.982, 9.893, 4.962], [3.996, -0.019, 0.981], [3.988, 1.429, 2.959], [6.004, 2.835, 2.969], [6.006, 4.245, 0.974], [3.989, 0.0, 4.956], [3.989, 1.431, 6.935], [6.04, 2.789, 6.924], [6.009, 4.245, 4.961], [3.946, 5.594, 0.98], [3.987, 7.052, 2.958], [6.001, 8.47, 2.963], [6.009, 9.891, 0.973], [3.993, 5.639, 4.956], [3.988, 7.054, 6.935], [6.038, 8.422, 6.93], [6.009, 9.891, 4.962]]}}, "second_layer": {"material": "ZnSe", "cell": "four atoms", "unstrained_a_by_Vegards_law_A": 5.647, "mean_strain_in_plane_percent": 0.05, "strain_along_growth_axis_percent": -0.03, "mean_tensile_stress_in_plane_GPa": 0.1, "mean_bond_lengths_A": {"Zn–Se": 2.446}, "band_gap_eV": {"HSE06": 2.442, "HSE06 with spin–orbit coupling": 2.319}, "HSE06_valleys_above_conduction_edge_eV": {"Γ": [0.0], "L": [1.22, 1.22, 1.22, 1.22], "X": [1.38, 1.38, 1.39], "Δ": [1.51, 1.51, 1.51]}, "r2SCAN_splitting_of_top_two_valence_bands_eV": 0.002, "structure_before_relaxing": {"cell_A": [[3.995, 0.0, 0.0], [0.0, 5.65, 0.0], [0.0, 0.0, 3.992]], "symbols": ["Zn", "Se", "Zn", "Se"], "positions_A": [[0.0, 0.0, 0.998], [0.0, 1.412, 2.994], [1.998, 2.825, 2.994], [1.998, 4.238, 0.998]]}, "structure_after_relaxing": {"cell_A": [[3.995, 0.0, 0.0], [0.0, 5.65, 0.0], [0.0, 0.0, 3.992]], "symbols": ["Zn", "Se", "Zn", "Se"], "positions_A": [[0.0, 0.0, 0.998], [0.0, 1.412, 2.994], [1.998, 2.825, 2.994], [1.998, 4.238, 0.998]]}}, "superlattice_before_relaxing": {"cell_A": [[7.99, 0.0, 0.0], [0.0, 11.3, 0.0], [0.0, 0.0, 31.793]], "symbols": ["Al", "As", "Ga", "P", "Ga", "P", "Ga", "As", "Ga", "As", "Ga", "As", "Ga", "P", "Ga", "As", "Al", "As", "Ga", "As", "Ga", "As", "Ga", "As", "Al", "As", "Ga", "As", "Ga", "As", "Ga", "As", "Al", "As", "Ga", "P", "Ga", "P", "Ga", "As", "Ga", "As", "Ga", "As", "Ga", "P", "Ga", "As", "Al", "As", "Ga", "As", "Ga", "As", "Ga", "As", "Al", "As", "Ga", "As", "Ga", "As", "Ga", "As", "Zn", "Se", "Zn", "Se", "Zn", "Se", "Zn", "Se", "Zn", "Se", "Zn", "Se", "Zn", "Se", "Zn", "Se", "Zn", "Se", "Zn", "Se", "Zn", "Se", "Zn", "Se", "Zn", "Se", "Zn", "Se", "Zn", "Se", "Zn", "Se", "Zn", "Se", "Zn", "Se", "Zn", "Se", "Zn", "Se", "Zn", "Se", "Zn", "Se", "Zn", "Se", "Zn", "Se", "Zn", "Se", "Zn", "Se", "Zn", "Se", "Zn", "Se", "Zn", "Se", "Zn", "Se", "Zn", "Se", "Zn", "Se"], "positions_A": [[0.0, 0.031, 0.942], [0.007, 1.423, 2.959], [1.985, 2.869, 2.928], [1.98, 4.237, 0.973], [0.007, 0.045, 4.989], [0.008, 1.427, 6.93], [1.952, 2.824, 6.962], [1.983, 4.243, 4.96], [0.043, 5.643, 0.945], [0.008, 7.052, 2.96], [1.989, 8.482, 2.97], [1.982, 9.892, 0.973], [0.003, 5.684, 4.989], [0.009, 7.051, 6.931], [1.953, 8.433, 6.922], [1.982, 9.893, 4.962], [3.996, 11.281, 0.981], [3.988, 1.429, 2.959], [6.004, 2.835, 2.969], [6.006, 4.245, 0.974], [3.989, 0.0, 4.956], [3.989, 1.431, 6.935], [6.04, 2.789, 6.924], [6.009, 4.245, 4.961], [3.946, 5.594, 0.98], [3.987, 7.052, 2.958], [6.001, 8.47, 2.963], [6.009, 9.891, 0.973], [3.993, 5.639, 4.956], [3.988, 7.054, 6.935], [6.038, 8.422, 6.93], [6.009, 9.891, 4.962], [0.0, 0.031, 8.855], [0.007, 1.423, 10.873], [1.985, 2.869, 10.841], [1.98, 4.237, 8.886], [0.007, 0.045, 12.902], [0.008, 1.427, 14.843], [1.952, 2.824, 14.875], [1.983, 4.243, 12.873], [0.043, 5.643, 8.858], [0.008, 7.052, 10.873], [1.989, 8.482, 10.883], [1.982, 9.892, 8.886], [0.003, 5.684, 12.902], [0.009, 7.051, 14.844], [1.953, 8.433, 14.835], [1.982, 9.893, 12.875], [3.996, 11.281, 8.894], [3.988, 1.429, 10.872], [6.004, 2.835, 10.882], [6.006, 4.245, 8.887], [3.989, 0.0, 12.869], [3.989, 1.431, 14.848], [6.04, 2.789, 14.837], [6.009, 4.245, 12.874], [3.946, 5.594, 8.893], [3.987, 7.052, 10.871], [6.001, 8.47, 10.876], [6.009, 9.891, 8.886], [3.993, 5.639, 12.869], [3.988, 7.054, 14.848], [6.038, 8.422, 14.843], [6.009, 9.891, 12.875], [7.99, 0.0, 16.824], [7.99, 1.412, 18.82], [1.998, 2.825, 18.82], [1.998, 4.238, 16.824], [7.99, 0.0, 20.816], [7.99, 1.412, 22.812], [1.998, 2.825, 22.812], [1.998, 4.238, 20.816], [7.99, 0.0, 24.808], [7.99, 1.412, 26.803], [1.998, 2.825, 26.803], [1.998, 4.238, 24.808], [7.99, 0.0, 28.799], [7.99, 1.412, 30.795], [1.998, 2.825, 30.795], [1.998, 4.238, 28.799], [7.99, 5.65, 16.824], [7.99, 7.062, 18.82], [1.998, 8.475, 18.82], [1.998, 9.888, 16.824], [7.99, 5.65, 20.816], [7.99, 7.062, 22.812], [1.998, 8.475, 22.812], [1.998, 9.888, 20.816], [7.99, 5.65, 24.808], [7.99, 7.062, 26.803], [1.998, 8.475, 26.803], [1.998, 9.888, 24.808], [7.99, 5.65, 28.799], [7.99, 7.062, 30.795], [1.998, 8.475, 30.795], [1.998, 9.888, 28.799], [3.995, 0.0, 16.824], [3.995, 1.412, 18.82], [5.993, 2.825, 18.82], [5.993, 4.238, 16.824], [3.995, 0.0, 20.816], [3.995, 1.412, 22.812], [5.993, 2.825, 22.812], [5.993, 4.238, 20.816], [3.995, 0.0, 24.808], [3.995, 1.412, 26.803], [5.993, 2.825, 26.803], [5.993, 4.238, 24.808], [3.995, 0.0, 28.799], [3.995, 1.412, 30.795], [5.993, 2.825, 30.795], [5.993, 4.238, 28.799], [3.995, 5.65, 16.824], [3.995, 7.062, 18.82], [5.993, 8.475, 18.82], [5.993, 9.888, 16.824], [3.995, 5.65, 20.816], [3.995, 7.062, 22.812], [5.993, 8.475, 22.812], [5.993, 9.888, 20.816], [3.995, 5.65, 24.808], [3.995, 7.062, 26.803], [5.993, 8.475, 26.803], [5.993, 9.888, 24.808], [3.995, 5.65, 28.799], [3.995, 7.062, 30.795], [5.993, 8.475, 30.795], [5.993, 9.888, 28.799]]}, "superlattice_after_relaxing": {"cell_A": [[7.99, 0.0, 0.0], [0.0, 11.3, 0.0], [0.0, 0.0, 31.793]], "symbols": ["Al", "As", "Ga", "P", "Ga", "P", "Ga", "As", "Ga", "As", "Ga", "As", "Ga", "P", "Ga", "As", "Al", "As", "Ga", "As", "Ga", "As", "Ga", "As", "Al", "As", "Ga", "As", "Ga", "As", "Ga", "As", "Al", "As", "Ga", "P", "Ga", "P", "Ga", "As", "Ga", "As", "Ga", "As", "Ga", "P", "Ga", "As", "Al", "As", "Ga", "As", "Ga", "As", "Ga", "As", "Al", "As", "Ga", "As", "Ga", "As", "Ga", "As", "Zn", "Se", "Zn", "Se", "Zn", "Se", "Zn", "Se", "Zn", "Se", "Zn", "Se", "Zn", "Se", "Zn", "Se", "Zn", "Se", "Zn", "Se", "Zn", "Se", "Zn", "Se", "Zn", "Se", "Zn", "Se", "Zn", "Se", "Zn", "Se", "Zn", "Se", "Zn", "Se", "Zn", "Se", "Zn", "Se", "Zn", "Se", "Zn", "Se", "Zn", "Se", "Zn", "Se", "Zn", "Se", "Zn", "Se", "Zn", "Se", "Zn", "Se", "Zn", "Se", "Zn", "Se", "Zn", "Se", "Zn", "Se"], "positions_A": [[0.006, 0.015, 1.02], [0.011, 1.497, 2.965], [1.998, 2.933, 2.95], [2.012, 4.29, 1.006], [0.01, 0.116, 4.995], [0.012, 1.495, 6.936], [1.957, 2.89, 6.969], [1.985, 4.311, 4.974], [0.045, 5.604, 1.073], [0.01, 7.136, 2.977], [2.0, 8.561, 2.97], [2.005, 9.939, 0.965], [0.005, 5.753, 4.999], [0.011, 7.119, 6.939], [1.955, 8.501, 6.931], [1.982, 9.959, 4.971], [3.999, 11.325, 1.009], [3.994, 1.495, 2.962], [6.001, 2.904, 2.977], [5.988, 4.282, 0.974], [3.993, 0.059, 4.957], [3.993, 1.496, 6.932], [6.044, 2.856, 6.933], [6.014, 4.311, 4.972], [3.959, 5.646, 1.02], [3.994, 7.132, 2.962], [5.998, 8.555, 2.962], [5.995, 9.94, 0.964], [3.998, 5.703, 4.954], [3.992, 7.122, 6.933], [6.043, 8.491, 6.937], [6.016, 9.958, 4.972], [0.003, 0.098, 8.858], [0.01, 1.496, 10.867], [1.989, 2.941, 10.836], [1.985, 4.307, 8.886], [0.004, 0.117, 12.893], [-0.001, 1.46, 14.84], [1.957, 2.791, 14.768], [1.987, 4.322, 12.865], [0.047, 5.707, 8.86], [0.012, 7.118, 10.869], [1.992, 8.55, 10.892], [1.985, 9.961, 8.895], [0.003, 5.76, 12.903], [-0.001, 7.115, 14.841], [1.957, 8.447, 14.786], [1.986, 9.973, 12.884], [3.998, 11.35, 8.893], [3.989, 1.499, 10.868], [6.004, 2.905, 10.89], [6.007, 4.314, 8.895], [3.994, 0.08, 12.87], [3.996, 1.449, 14.873], [6.034, 2.796, 14.784], [6.006, 4.324, 12.886], [3.949, 5.664, 8.891], [3.988, 7.118, 10.869], [6.003, 8.531, 10.875], [6.011, 9.96, 8.893], [3.995, 5.726, 12.883], [3.997, 7.105, 14.877], [6.035, 8.452, 14.777], [6.007, 9.971, 12.865], [7.988, 0.057, 16.703], [7.985, 1.336, 18.81], [1.983, 2.753, 18.81], [1.971, 4.2, 16.816], [7.98, -0.072, 20.806], [7.982, 1.34, 22.806], [1.988, 2.755, 22.804], [1.989, 4.168, 20.807], [7.986, -0.073, 24.803], [7.99, 1.334, 26.807], [1.996, 2.748, 26.811], [1.992, 4.16, 24.81], [7.999, -0.084, 28.799], [8.014, 1.382, 30.792], [2.003, 2.896, 30.933], [1.999, 4.152, 28.812], [7.986, 5.708, 16.702], [7.984, 6.984, 18.81], [1.982, 8.399, 18.816], [1.97, 9.851, 16.83], [7.98, 5.577, 20.807], [7.982, 6.988, 22.807], [1.987, 8.402, 22.799], [1.989, 9.819, 20.807], [7.986, 5.577, 24.805], [7.989, 6.987, 26.806], [1.996, 8.399, 26.789], [1.993, 9.813, 24.797], [7.997, 5.567, 28.8], [8.003, 6.995, 30.798], [1.991, 8.473, 30.855], [2.0, 9.803, 28.787], [3.992, -0.022, 16.775], [3.988, 1.345, 18.823], [5.995, 2.75, 18.816], [6.015, 4.2, 16.829], [3.984, -0.065, 20.814], [3.986, 1.342, 22.814], [5.984, 2.753, 22.799], [5.982, 4.169, 20.807], [3.99, -0.074, 24.806], [3.995, 1.336, 26.807], [5.993, 2.748, 26.789], [5.989, 4.163, 24.797], [3.994, -0.086, 28.796], [3.987, 1.387, 30.782], [6.004, 2.832, 30.853], [6.0, 4.155, 28.783], [3.994, 5.629, 16.774], [3.989, 6.993, 18.824], [5.994, 8.399, 18.814], [6.014, 9.851, 16.826], [3.985, 5.584, 20.815], [3.986, 6.99, 22.815], [5.984, 8.402, 22.8], [5.982, 9.819, 20.807], [3.99, 5.575, 24.809], [3.996, 6.989, 26.807], [5.994, 8.405, 26.799], [5.989, 9.813, 24.8], [3.997, 5.554, 28.787], [3.991, 7.001, 30.785], [6.008, 8.461, 30.863], [5.997, 9.808, 28.8]]}, "run_times": ["r²SCAN+rVV10 relaxation of a strained layer in VASP, 2 runs (4 to 32 atoms): 89 to 1,008 s each on 16 vCPUs (AMD EPYC).", "r²SCAN and HSE06 levels of a strained layer in VASP, 2 runs (4 to 32 atoms): 162 to 1,201 s each on 16 vCPUs (AMD EPYC).", "r²SCAN levels of a strained layer, without and with spin–orbit coupling, in VASP, 2 runs (4 to 32 atoms): 37 to 792 s each on 16 vCPUs (AMD EPYC, Intel Xeon).", "r²SCAN relaxation of the superlattice in VASP (128 atoms): 3,776 s on 60 vCPUs (AMD EPYC)."]}